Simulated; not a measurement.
{"formula": "Ca5(BO3)3F", "space_group": "Cm", "property": "point defect", "of": {"defect": "La on Ca's site", "site": ["Ca", "4b", 0.235, 0.1783, 0.6357]}, "method": {"name": "HSE06 supercell at one k-point, with the atoms held where r²SCAN left them after a search in PBEsol, and corrected for its size", "program": "VASP 6.6.1, with our DFT code for the band gap and the permittivities, and pydefect 0.10.1 for the correction"}, "notes": ["Where La has a partly filled d or f shell, its levels are less sure, since its structures and spins come from semilocal functionals, and a hybrid too can misplace such a shell.", "This La has its usual valence at a charge of +1, so at −1 the last electrons may be trapped on the host's atoms beside it. Only the nearest neighbours are listed, so longer bonds may be left out.", "The remaining notes are on the crystal's structure and ground state.", "The gap in r²SCAN is typically 20 to 30% too narrow, by our tests."], "caution": "Some of these results are doubtful; see the notes after them.", "values": {"host_band_gap_eV": 6.04, "stable_charges": null, "transition_levels": [{"charges": "+1/-1", "above_valence_band_eV": null, "below_conduction_band_eV": null}]}, "structure": {"cell": {"a": 8.122, "b": 16.041, "c": 3.534, "beta": 100.77}, "sites": [["Ca", "2a", 0, 0, 0], ["Ca", "4b", 0.112, 0.3824, 0.2933], ["Ca", "4b", 0.235, 0.1783, 0.6357], ["B", "2a", 0.3542, 0, 0.6758], ["B", "4b", 0.4194, 0.304, 0.0495], ["O", "2a", 0.1822, 0, 0.5869], ["O", "4b", 0.0569, 0.1453, 0.06], ["O", "4b", 0.2639, 0.3272, 0.8476], ["O", "4b", 0.4321, 0.2282, 0.2368], ["O", "4b", 0.4413, 0.0742, 0.7212], ["F", "2a", 0.7952, 0, 0.3928]], "relaxed_in": "r²SCAN", "starting_structure": "a measured one from the Crystallography Open Database"}, "ground_state": {"method": "r²SCAN", "program": "our DFT code", "energy_above_hull_meV_per_atom": 4, "magnetic_order": "none"}, "notes_on_the_results": {"notes": ["Charges from +1 to −1 were calculated, in a supercell of 72 atoms whose images lie 9.7 Å apart. There, at one mean-value k-point, away from Γ, VASP relaxed 13 defect structures with PBEsol, and then, with r²SCAN, the best at each charge that the defect held. A relaxation stops, often at its first step in the second functional, once it is predicted to gain under 4 meV more in the first or 8 meV in the second, and that gain is counted. One that runs out of steps may have up to 50 meV left. The size correction (after Kumagai and Oba) uses a static permittivity of 7.2 to 14.9 by axis. Of three sites it is on the one that is lowest at a charge of +1, by 0.22 and 0.49 eV in PBEsol. Its other charges were started only there, and on another site its levels may differ.", "VASP then ran HSE06 on three of the defect's structures and on the perfect cell, with the atoms held. Those are the states that were stable in r²SCAN or might become so, with any other spin that lay lowest in PBEsol but that neither of the two could hold, and the hybrid hasn't tested any other charge. The valence-band top is the perfect cell's highest level, moved by r²SCAN's step from its k-point to the true top, and the gap of 6.0 eV is HSE06's by our DFT code.", "The study in r²SCAN has these doubts. At a charge of 0 the electron settles on La, whose empty 4f levels r²SCAN puts too low, so that charge's energy and levels aren't settled. The hybrid ran only on its structures, so a level beside a charge of 0 isn't settled here either.", "As the Fermi level rises through the gap, the defect's charge seems to go from +1 to −1. (+1/−1) isn't settled: at a charge of 0, the study in r²SCAN, with self-interaction taken out, traps its electron, and the hybrid binds it less than that study does, and by under 0.6 eV if at all, on a structure from that study. Whatever that state's energy, the charges +1 and −1 cross 5.61 eV above the valence-band top and 0.43 eV below the conduction-band bottom, so the donor level is at least that deep. The charge of −1 may not be stable at all, since the state at a charge of 0 may lie lower.", "Counting from the valence-band top, the study from r²SCAN's energies, in the same gap, has (+1/0) at 4.85 eV. That study's energy at a charge of 0 isn't plain r²SCAN's, whose self-interaction tends to spread a carrier. The trapped electron's energy is taken from its orbital, as calculated in the same structure without that carrier. Not all of that study's levels are settled.", "At a charge of +1, it has 8 O at 2.39 to 2.74 Å and 1 B at 2.86 Å, where Ca had 6 O at 2.33 to 2.54 Å and 1 B at 2.76 Å. At a charge of −1, it has 7 O at 2.34 to 2.67 Å and 1 B at 2.89 Å, where Ca had 6 O at 2.33 to 2.54 Å and 1 B at 2.76 Å.", "With self-interaction taken out, the study in r²SCAN traps an electron 1.19 eV from the conduction-band bottom, at a charge of 0. Methods can differ by half an eV or more on such a carrier, even on one structure.", "These further numbers aren't settled. A state at a charge of 0 isn't counted, since a carrier is bound less than in r²SCAN with its self-interaction taken out. If it is counted, then by HSE06's own states, at +1, 0 and −1, the metastable (+1/0) lies 0.08 eV below the conduction-band bottom.", "No starting structure put a second electron into the first one's distortion, so a state with two may lie lower than any here, which would deepen its level or add one.", "HSE06 often makes so wide a gap too narrow, by a few tenths of an eV or, in the widest, by over 2 eV, so levels may lie further from one edge or both than is given, and one just inside the true gap may be missed."], "on_the_method": {"known_error": "Twenty donors' levels were 0.13 eV from measured ones on average, but the eight deeper than 0.1 eV were 0.3 off and the worst 1.2."}}, "run_times": {"this_property": ["Our DFT code, r²SCAN single point (18 atoms, 48 k-points): 20 s on 4 vCPUs (Intel Xeon).", "Our DFT code, HSE06 single point with band energies (18 atoms, 24 k-points, bands at 1 k-point): 33 s on 16 vCPUs (AMD EPYC).", "Our DFT code, r²SCAN single point with band energies (18 atoms, 81 k-points, bands at 4 k-points): 35 s on 4 vCPUs (Intel Xeon).", "Our DFT code, r²SCAN DFPT Γ-point phonons, permittivity and Born charges with their ground state (18 atoms, 48 k-points, further k-points of its own for the field's response): 5 s on one H100 GPU.", "pydefect, finite-size charge corrections, 22 runs: 2 to 6 s each on 4 vCPUs, summing to 64 s.", "Its runs, timed or not, include those on the perfect crystal, and the semilocal search for the defect's structures."]}}